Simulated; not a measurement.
{"formula": "CuNbO3", "space_group": "P2_1/c", "property": "point defect", "of": {"defect": "interstitial Cu"}, "method": {"name": "DD-RSH-CAM supercell at one k-point, with the atoms held where r²SCAN left them after a search in PBEsol, and corrected for its size", "program": "VASP 6.6.1, with our DFT code for the band gap and the permittivities, and pydefect 0.10.1 for the correction"}, "notes": ["Charges from +3 to −1 were calculated, in a supercell of 80 atoms whose images lie 10.2 Å apart. There, at one mean-value k-point, away from Γ, VASP relaxed 13 defect structures with PBEsol, and then, with r²SCAN, the best at each charge that the defect held. A relaxation stops, often at its first step in the second functional, once it is predicted to gain under 4 meV more in the first or 8 meV in the second, and that gain is counted. One that runs out of steps may have up to 50 meV left. The size correction (after Kumagai and Oba) uses a static permittivity of 35 to 54 by axis.", "Where Cu has a partly filled d or f shell, its levels are less sure, since its structures and spins come from semilocal functionals, and a hybrid too can misplace such a shell.", "Each charge's spin was chosen at a k-point that splits degenerate levels, and in PBEsol unless another came close there, so a higher one may be the true one. Only its likeliest places were calculated, so a lower one may have been missed. Only the nearest neighbours are listed, so longer bonds may be left out.", "A shallow level's depth isn't the hybrid's own, since the model takes its mass and permittivity from the study in r²SCAN.", "The remaining notes are on the crystal's structure and ground state.", "A real form can lie above another if it is made at high pressure or temperature. DFT can also misrank two forms, as r²SCAN puts rutile above anatase, and hcp Co above bcc.", "r²SCAN binds monovalent Cu in oxides too weakly against divalent Cu and the metal, by about 0.1 eV for each Cu atom in our test against measurement. So it makes Cu₂O unstable against CuO and Cu, though the real one is stable.", "r²SCAN puts Cu's and Ag's filled d levels too high, so such a compound's gap is typically 0.8 to 1.5 eV too narrow, and can close."], "caution": "Some of these results are doubtful; see the notes after them.", "values": {"host_band_gap_eV": 2.37, "stable_charges": [2, 1, 0], "transition_levels": [{"charges": "+2/+1", "above_valence_band_eV": 2.03, "below_conduction_band_eV": 0.34}, {"charges": "+1/0", "above_valence_band_eV": 2.37, "below_conduction_band_eV": 0.0, "kind": "shallow donor"}]}, "structure": {"cell": {"a": 5.65, "b": 5.115, "c": 7.685, "beta": 95.35}, "sites": [["Cu", "4e", 0.2403, 0.2303, 0.0025], ["Nb", "4e", 0.2584, 0.732, 0.2815], ["O", "4e", 0.0527, 0.0646, 0.8079], ["O", "4e", 0.247, 0.6215, 0.0056], ["O", "4e", 0.437, 0.0549, 0.1917]], "relaxed_in": "r²SCAN", "starting_structure": "a measured one from the Crystallography Open Database"}, "ground_state": {"method": "r²SCAN", "program": "our DFT code", "energy_above_hull_meV_per_atom": 73, "magnetic_order": "none"}, "notes_on_the_results": {"notes": ["VASP then ran DD-RSH-CAM on four of the defect's structures and on the perfect cell, with the atoms held. Those are the states that were stable in r²SCAN or might become so, with any other spin that lay lowest in PBEsol but that neither of the two could hold, and the hybrid hasn't tested any other charge. The valence-band top is the perfect cell's highest level, moved by r²SCAN's step from its k-point to the true top, and the gap of 2.4 eV is DD-RSH-CAM's by our DFT code. DD-RSH-CAM's share of exact exchange falls from 100% at short range to 11% at long range, which is the inverse of the crystal's electronic permittivity, and is half way between at 0.3 Å. Where a band edge is made of d levels whose shell isn't full, DD-RSH-CAM's gap can be far too wide: by 1 to 3 eV in the monoxides from MnO to NiO (Liu et al., 2020, J. Phys.: Condens. Matter 32, 015502). In our tests it is 0.7 eV too wide in TiO₂, whose shell is empty, and in LiCoO₂, whose cobalt has no moment, it is 6.5 eV where HSE06 gives 4.2. In our tests DD-RSH-CAM gives Cu₂O its measured gap, but makes those of CuCl, CuBr and CuI 0.5 to 0.8 eV too wide.", "As the Fermi level rises through the gap, the defect's charge goes from +2 to +1, then 0. (+2/+1) lies 2.03 eV above the valence-band top and 0.34 eV below the conduction-band bottom. (+1/0) is shallow: no deeper state of its electron was found, and a hydrogen-like model with a calculated band mass of 1.3 free-electron masses binds it by under 0.01 eV. No negative state was found to be stable in the gap.", "Counting from the valence-band top, the study from r²SCAN's energies, in HSE06's gap of 1.8 eV, has (+2/+1) at 0.86 eV; (+1/0) shallow, under 0.01 eV from the conduction-band bottom by a hydrogen-like model. That puts (+2/+1) 0.95 eV below HSE06's conduction-band bottom.", "At a charge of +1, it has 3 O at 1.89 to 2.07 Å and 1 Cu at 2.30 Å, and one Cu atom has moved 0.7 Å away from it. At a charge of +2, with one unpaired electron and 88% of the atoms' spin on one Cu, it has 2 O at 1.84 Å.", "In DD-RSH-CAM some of the charge is in a band at a charge of 0, so that state is left out.", "At a charge of +2, DD-RSH-CAM leaves a force of 1.6 eV/Å, net of any in the perfect cell, on an atom, so that state might gain up to some tenths of an eV by relaxing.", "These further numbers aren't settled. A state at a charge of 0 isn't counted, since some of the charge is in a band. If it is counted, then by DD-RSH-CAM's own states, at +3, +2, +1 and 0, (+1/0) lies 0.30 eV below the conduction-band bottom. The energy of so spread an electron depends on the cell. At its one k-point, the perfect crystal's lowest empty level lies 0.00 eV above the conduction-band bottom, and the electron gains up to 0.22 eV by exchange with itself.", "The remaining notes are on the crystal's structure and ground state.", "The crystal's relaxation began in space group Pc with 20 atoms in the primitive cell, and ended within 0.03 Å of the higher symmetry of space group P2_1/c.", "Another structure of this formula, a measured one (COD 1530352) in space group C2/m, lies 41 meV per atom below the crystal."], "on_the_method": {"known_error": "This sort of defect wasn't checked systematically, but donors' levels deeper than 0.1 eV were 0.4 eV from measured ones on average, and anion vacancies' 0.2 eV."}}, "run_times": {"this_property": ["Our DFT code, r²SCAN DFPT permittivity and Born charges with their ground state (20 atoms, 96 k-points, further k-points of its own for the field's response): 64 s on 16 vCPUs (AMD EPYC).", "Our DFT code, RPA@r²SCAN dielectric matrix at one q-point with its ground state (20 atoms, 2 k-points, 923 empty bands, 150 eV screening cutoff): 24 s on 16 vCPUs (Intel Xeon).", "Our DFT code, DD-RSH-CAM single point (20 atoms, 72 k-points): 5.4 min on 16 vCPUs (Intel Xeon).", "Our DFT code, DD-RSH-CAM's screened stand-in single point with band energies (20 atoms, 72 k-points, bands at 4 k-points): 8.2 min on 16 vCPUs (Intel Xeon).", "Our DFT code, r²SCAN single point (20 atoms, 48 k-points): 16 s on 4 vCPUs (Intel Xeon).", "Our DFT code, r²SCAN single point (20 atoms, 168 k-points): 8 s on 16 vCPUs (AMD EPYC).", "Our DFT code, HSE06 single point with band energies (20 atoms, 72 k-points, bands at 4 k-points): 2.9 min on 16 vCPUs (Intel Xeon).", "Our DFT code, r²SCAN single point with band energies (20 atoms, 80 k-points, bands at 4 k-points): 19 s on 4 vCPUs (Intel Xeon).", "Our DFT code, r²SCAN DFPT Γ-point phonons, permittivity and Born charges with their ground state (20 atoms, 96 k-points, further k-points of its own for the field's response): 1.9 min on 16 vCPUs (AMD EPYC).", "pydefect, finite-size charge corrections, 18 runs: 2 to 4 s each on 4 vCPUs, summing to 47 s.", "Its runs, timed or not, include those on the perfect crystal, and the semilocal search for the defect's structures."]}}